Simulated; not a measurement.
{"formula": "WSe2", "space_group": "P6_3/mmc", "property": "the electronic and static permittivities, Born charges and optical vibrations at Γ", "method": {"name": "the dielectric response, starting from the crystal as relaxed in PBE+U (U = 6.2 eV on W)", "program": "our DFT code", "run_in": "PBE+U", "as_run": ["Our DFT code calculated the response to a field and the vibrations at Γ by perturbation theory in PBE+U, for the relaxed crystal. The k-mesh may be coarse for the vibrations. It wasn't refined further, since a small error in their forces would change the static permittivity by under 4%."], "by_quantity": ["birefringence: PBE+U, of the electrons alone, at long wavelengths; in size", "refractive index: PBE+U, of the electrons alone, at long wavelengths"], "in_general": "Perturbation theory gives the electronic permittivity and, except in most magnets, the Born charges. Where it can't take the ground state's functional, another stands in. Harmonic vibrations give the ions' part. Against measurements, r²SCAN's electronic permittivity was typically 5% off (HSE06's 2%), at worst 31% high or 66% low, and the top frequency 3%. Across 120 crystals, r²SCAN's static permittivity was typically 4% off below 20, and 21% above. Our DFT code gives the electrons' response and force constants. A repeat uses VASP. Our own scripts take slopes where runs give only forces or Berry phases, impose symmetry and sum rules, find the modes, and apply Gonze and Lee's formulas.", "caveats": ["In our tests r²SCAN's ε∞ was 7% above measurement in GaAs, but 29% in Cu₂O, whose band edge has d states."]}, "caution": "Some of these results are doubtful; see the notes after them.", "values": {"electronic_permittivity": 16.74, "static_permittivity": 17.1, "refractive_index": 4.091, "birefringence": 2.8, "lowest_optical_vibration_at_Γ_in_cm⁻¹": 5, "highest_vibration_at_Γ_without_the_longitudinal_shift_in_cm⁻¹": 300, "highest_vibration_at_Γ_with_the_longitudinal_shift_in_cm⁻¹": 300}, "structure": {"cell": {"a": 3.337, "c": 15.137}, "sites": [["W", "2c", "1/3", "2/3", 0.25], ["Se", "4f", "1/3", "2/3", 0.6395]], "relaxed_in": "PBE+U (U = 6.2 eV on W)", "starting_structure": "a measured one from the Crystallography Open Database"}, "notes_on_the_results": {"notes": ["Our DFT code calculated the response to a field and the vibrations at Γ by perturbation theory in PBE+U, for the relaxed crystal. The k-mesh may be coarse for the vibrations. It wasn't refined further, since a small error in their forces would change the static permittivity by under 4%.", "Electronic permittivity ε∞, with the ions held: 23.10 in the plane of a and b and 4.02 along c, with a mean of 16.74. Well below the gap and above the vibrations, the mean gives a refractive index of 4.091, and the birefringence is 2.800, with the lower index for a field along c. In PBE+U, whose gaps are usually too narrow, the least direct gap is only 0.78 eV, so the index and the figures that follow from it may be too large. In our tests r²SCAN's ε∞ was 7% above measurement in GaAs, but 29% in Cu₂O, whose band edge has d states.", "Born charges in e, as means over directions: W −1.36 (principal values −1.93, −1.93 and −0.21), Se +0.68 (principal values +0.11, +0.97 and +0.97).", "Static permittivity, with the ions free and the cell held: 23.7 in the plane of a and b and 4.03 along c, with a mean of 17.1. Of the 0.39 that the ions add to the mean, 0.39 comes from the vibration at 224 cm⁻¹ (kinetic energy 54% Se and 46% W). The polar vibrations' mean frequency, weighted by what each adds and taken over inverse squares, is 225 cm⁻¹.", "Optical vibrations at Γ, without the longitudinal shift, in cm⁻¹: 5 (×2), 7, 162 (×2), 162 (×2), 224* (×2), 224 (×2), 241, 241, 299*, 300. Those marked * are infrared-active. The lowest one's kinetic energy is 54% W and 46% Se, and the highest one's 54% Se and 46% W. With the field that a long polar wave brings, the highest frequency in any direction is 300 cm⁻¹.", "The lowest frequency is too near zero to tell whether the crystal would distort, since for such a vibration a real one under 20 cm⁻¹ can't be told from an imaginary one."], "on_the_method": {"caveats": ["In PBE+U, whose gaps are usually too narrow, the least direct gap is only 0.78 eV, so the index and the figures that follow from it may be too large.", "The lowest frequency is too near zero to tell whether the crystal would distort, since for such a vibration a real one under 20 cm⁻¹ can't be told from an imaginary one.", "Its layers, chains or molecules are all but unbound in this functional, so its volume probably depends on where the relaxation stopped."]}}, "run_times": {"this_calculation": ["Our DFT code, PBE+U DFPT Γ-point phonons, permittivity and Born charges with their ground state (6 atoms, 363 k-points, 1,024-point non-uniform k-mesh for the field's response in a reduced basis): 2.2 min on 16 vCPUs (Intel Xeon)."]}}